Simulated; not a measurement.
{"formula": "SrGaF5", "space_group": "C2/c", "property": "lattice thermal conductivity", "of": {"temperature_K": 300}, "method": {"name": "the phonons' Boltzmann equation with three-phonon, four-phonon and isotope scattering, and wave-like tunnelling between branches, on forces from r²SCAN", "program": "The DFT code, phono3py 4.13 and FourPhonon 1.3, with our own scripts for the force constants", "known_error": "In our tests near 300 K, some in PBEsol, crystals that were too anharmonic for this method or had imaginary modes came out at 0.3 to 4 times the measured value."}, "notes": ["The crystal is taken as perfectly ordered, and any mixing of its elements on one kind of site, as in a solid solution, would usually lower the conductivity, and greatly if their masses differ widely.", "An element's sites are numbered in the order in which the structure lists them.", "Wavevectors q are in the reciprocal axes of the conventional cell.", "The remaining notes are on the crystal's structure and ground state.", "The gap of a halide in r²SCAN is typically 25 to 35% too narrow, by our tests."], "caution": "Some of these results are doubtful; see the notes after them.", "values": {"conductivity_W_per_m_K": null}, "structure": {"cell": {"a": 9.259, "b": 6.655, "c": 7.779, "beta": 114.99}, "sites": [["Sr", "4e", 0, 0.4532, 0.25], ["Ga", "4a", 0, 0, 0], ["F", "4e", 0, 0.0619, 0.25], ["F", "8f", 0.0122, 0.2818, 0.9731], ["F", "8f", 0.2177, 0.0185, 0.6116]], "relaxed_in": "r²SCAN", "starting_structure": "a calculated one from the Open Quantum Materials Database"}, "ground_state": {"method": "r²SCAN", "program": "dft", "energy_above_hull_meV_per_atom": 34, "magnetic_order": "none"}, "notes_on_the_results": {"notes": ["The conductivity isn't settled, since at 300 K the calculated widths of its phonons are on average 11.7% of their frequencies, and we trust this perturbation theory only up to 8%. Without four-phonon scattering, whose calculated rates are unsure once they are so high, the mean width would be 4.8%. The fitted force constants give no imaginary phonon.", "The solution itself came to 1.58 W/(m K), as a mean over directions. That and the figures below may be far off, and count as no values. In our tests, crystals that were too anharmonic mostly came out at 0.4 to 0.9 times their measured conductivities, but CuI at 4 times. The force constants were fitted to the forces in 100 randomly displaced supercells, with Born charges found by perturbation theory with r²SCAN.", "By direction, the solution came to 1.81 W/(m K) along a, 1.07 along b and 1.92 along c, and its principal values are 1.07, 1.76 and 1.92. The lowest lies along b.", "The heat capacity is 2.28 MJ/(m³ K). In displacements as large as classical thermal motion's, the cubic forces are 20% of the harmonic ones. The strongest bonds set that figure, which says little of a loosely held atom. Over all the modes, most of which carry little heat, the phonons' widths are on average 11.7% of their frequencies, and would be 4.8% without four-phonon scattering. Four-phonon collisions make 31% of the scattering of those that carry the heat.", "Half of the heat is carried by phonons below 80 cm⁻¹, and nine tenths below 292, in a spectrum that reaches 660. Half is carried by free paths of over 1.5 nm, in modes that hold 4.4% of the heat capacity. Half is carried by phonons that are faster than 2.5 km/s, and half by those that live longer than 0.69 ps. These medians follow whichever modes still carry the heat, so more scattering can raise them.", "By frequency, in steps of 50 cm⁻¹ from zero, the shares of the heat are 38, 19, 14, 8, 6, 6, 4 and 1%, with 4% above 400. By branch, counted from the lowest at each wavevector, the first 6 carry 21, 11, 6, 6, 5 and 6%, and the other 36 together 45%.", "These are the 8 modes with the largest shares of the heat on this mesh of 630 wavevectors, each with its number of equivalent wavevectors, its frequency, speed and lifetime, and their joint share: branch 2 at q = (0, 0, 1/7), ×2, 21 cm⁻¹, 6.9 km/s, 6.9 ps, 3.3%; branch 1 at q = (0, 1/9, 1/7), ×4, 23 cm⁻¹, 4.9 km/s, 6.3 ps, 2.6%; branch 4 at q = (1/5, 0, −1/7), ×2, 40 cm⁻¹, 5.9 km/s, 5.4 ps, 2.2%; branch 1 at q = (0, 2/9, 1/7), ×4, 28 cm⁻¹, 5.3 km/s, 5.2 ps, 2.0%; branch 1 at q = (1/5, 0, −1/7), ×2, 23 cm⁻¹, 3.1 km/s, 13 ps, 1.4%; branch 1 at q = (1/5, 1/9, −2/7), ×4, 24 cm⁻¹, 5.2 km/s, 3.5 ps, 1.4%; branch 1 at q = (0, 0, 1/7), ×2, 21 cm⁻¹, 3.3 km/s, 12 ps, 1.3%; branch 1 at q = (1/5, 1/9, 0), ×4, 21 cm⁻¹, 3.1 km/s, 7.8 ps, 1.3%. The modes nearest Γ also stand for the longer waves that the mesh misses, so their shares, and those of the lowest frequencies, depend on the mesh. The four-phonon rates are sampled at random, so the lifetime and share of a mode that is scattered mostly that way can be far off.", "It would be 71% higher without four-phonon scattering, the same with one isotope of each element, and the same by relaxation times. The rise without four-phonon scattering is more than those collisions' share suggests, partly since it rests on modes with little other scattering, which are sampled coarsely. Tunnelling between modes gives 32% of it, or 0.50 W/(m K), which is left out of the shares of the heat above. Our own correction for the longest sound waves, which phono3py's mesh samples poorly, gives 6% of the conductivity. In grains of 100 nm, whose walls scatter every phonon, it is 1.49 W/(m K), or 94% as much. That includes 0.50 W/(m K) of tunnelling, which was calculated again with the walls' scattering added to the modes' widths. Of the heat in those grains, tunnelling aside, half is carried below 90 cm⁻¹ and nine tenths below 299, and the lowest three branches carry 34%. With tunnelling, the conductivity within such a grain is 1.68 W/(m K) along a, 1.00 along b and 1.84 along c. Tunnelling isn't calculated again for the mean values without four-phonon scattering and with one isotope of each element, but is held at 0.50 W/(m K).", "By the fitted force constants, the lowest optical mode at Γ is 28 cm⁻¹, with 100% of its kinetic energy on F (52% on F3 and 47% on F2); and the lowest mode of the waves that double the cell, at the zone-boundary point q = (1, 0, 0), is 24 cm⁻¹, moving the atoms mostly along c, with 38% of its kinetic energy on Sr, 33% on F (15% on F2 and 11% on F3) and 29% on Ga. Under 40 cm⁻¹ the fit can be off by tens of cm⁻¹, and can hide a weak instability. A mode can be low because its atoms are heavy, so these shares needn't show which atom is held most loosely.", "At 300 K its phonons are strongly damped. Heat then also shifts their frequencies, which is left out, and can change the value by a third or more.", "A separate calculation of its harmonic spectrum, by frozen waves, found no imaginary mode at its own wavevectors.", "The remaining notes are on the crystal's structure and ground state.", "The crystal lies 34 meV per atom above another structure of this formula, one built by analogy with a form of SrAlF₅, in space group P2_1/c."]}, "run_times": {"this_property": ["Drawing of randomly displaced supercells: 2 s on 4 vCPUs (AMD EPYC).", "r²SCAN single point, 22 runs: from 9 s (42 atoms, 4 k-points) to 22 s (42 atoms, 2×2×2 k-mesh) on 4 vCPUs (AMD EPYC), summing to 6.1 min.", "r²SCAN single point, 82 runs: from 6 s (70 atoms, 4 k-points) to 27 s (70 atoms, 6 k-points) on 16 vCPUs, summing to 14 min.", "r²SCAN DFPT permittivity and Born charges with their ground state (14 atoms, 48 k-points, further k-points of its own for the field's response): 11 s on 16 vCPUs (AMD EPYC).", "phono3py and FourPhonon, phonon Boltzmann transport with three-phonon scattering and randomly sampled four-phonon processes, after a fit of force constants to given forces (14 atoms, 630 three-phonon q-points): 5.3 min on 16 vCPUs (Intel Xeon).", "Together these used 5.6 vCPU-hours."]}}